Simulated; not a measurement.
{"formula": "Al2Te3", "space_group": "Cc", "property": "electronic permittivity and Born charges", "method": {"name": "HSE06 perturbation theory, with the ions held, on the structure from r²SCAN+rVV10", "program": "dft", "known_error": "In our tests of HSE06 on 19 crystals without moments, the electronic permittivity was typically 2% from the measured one, and at worst 35% too low."}, "notes": ["The indices and the reflectance, at normal incidence, hold well below the gap and above the vibrations, and the polarisability is by Clausius and Mossotti's relation. A single permittivity is a mean over directions, and the single index and the reflectance follow from the mean electronic permittivity. The principal indices are listed lowest first, and the birefringence is their spread.", "Tensors have x along a and y in the plane of a and b, and a Born tensor is that of the atom at its site's listed position, with a row for each direction of the field. An element's sites are numbered in the structure's order.", "The structure's stability wasn't tested in HSE06.", "The values leave out spin–orbit coupling.", "The remaining notes are on the crystal's structure and ground state.", "The gap in r²SCAN+rVV10 is typically 20 to 30% too narrow, by our tests.", "With spin–orbit coupling a gap in r²SCAN+rVV10 is usually too narrow, so it needn't be nearer the real one than the gap without."], "structure": {"cell": {"a": 7.265, "b": 12.728, "c": 7.241, "beta": 108.63}, "sites": [["Al", "4a", 0, 0.0856, 0], ["Al", "4a", 0.0299, 0.2511, 0.5024], ["Te", "4a", 0.1306, 0.4175, 0.3615], ["Te", "4a", 0.1416, 0.2595, 0.89], ["Te", "4a", 0.1654, 0.0783, 0.3856]], "relaxed_in": "r²SCAN+rVV10", "starting_structure": "a calculated one from the Alexandria database"}, "values": {"electronic_permittivity": 7.15, "refractive_index": 2.67, "principal_refractive_indices": [2.654, 2.664, 2.703], "birefringence": 0.049, "reflectance_below_the_gap": 0.208, "electronic_polarisability_Å3_per_formula_unit": 25.4, "electronic_permittivity_tensor": [[7.13, 0, -0.08], [0, 7.04, 0], [-0.08, 0, 7.27]], "born_charges_e": [{"site": "Al1", "mean": 2.45, "tensor": [[2.59, 0.42, -0.13], [-0.63, 2.33, -0.06], [-0.23, -0.05, 2.42]]}, {"site": "Al2", "mean": 2.42, "tensor": [[2.37, 0.5, 0.07], [-0.44, 2.43, -0.32], [0.15, 0.3, 2.46]]}, {"site": "Te1", "mean": -1.61, "tensor": [[-2.13, -0.46, -0.07], [-0.48, -1.54, 0.02], [-0.11, -0.07, -1.15]]}, {"site": "Te2", "mean": -1.6, "tensor": [[-1.93, -0.57, -0.25], [-0.44, -1.14, 0.43], [-0.26, 0.44, -1.74]]}, {"site": "Te3", "mean": -1.66, "tensor": [[-0.9, -0.12, 0.39], [-0.01, -2.09, 0.11], [0.45, -0.05, -1.99]]}]}, "ground_state": {"method": "r²SCAN+rVV10", "program": "dft", "energy_above_hull_meV_per_atom": 0, "magnetic_order": "none"}, "run_times": {"this_property": ["HSE06 single point (10 atoms, 20 k-points): 37 s on 16 vCPUs (Intel Xeon).", "HSE06 DFPT permittivity and Born charges with their ground state (10 atoms, 20 k-points, further k-points of its own for the field's response): 3.2 min on 32 vCPUs (Intel Xeon).", "Together these used 1.9 vCPU-hours."]}}